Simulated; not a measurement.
{"formula": "ZrTe5", "space_group": "Cmcm", "property": "electron–phonon coupling and superconductivity", "method": {"name": "An attempt at harmonic phonons and their coupling to the electrons by linear response in PBEsol, with spin–orbit coupling", "program": "dft", "known_error": "In our tests on 11 heavy superconductors it gave 0.4 to 3.4 times the measured transition temperatures, and typically 0.8 times."}, "notes": ["It's in PBEsol since we don't run r²SCAN's linear response with spin–orbit coupling."], "caution": "Some of these results are doubtful; see the notes after them.", "values": {"electron_phonon_coupling_lambda": null, "superconducting_temperature_K": null}, "structure": {"cell": {"a": 4.022, "b": 14.792, "c": 13.675}, "sites": [["Zr", "4c", 0, 0.1821, 0.25], ["Te", "4c", 0, 0.8324, 0.25], ["Te", "8f", 0, 0.2888, 0.0656], ["Te", "8f", 0, 0.4319, 0.6493]], "relaxed_in": "r²SCAN+rVV10", "starting_structure": "a calculated one from the Materials Project"}, "ground_state": {"method": "r²SCAN+rVV10", "program": "dft", "energy_above_hull_meV_per_atom": 0, "magnetic_order": "none"}, "notes_on_the_results": {"notes": ["No value is given. On its mesh of k-points, and without spin–orbit coupling, PBEsol gives it a gap of about 0.1 eV, so the linear response wasn't started. The crystal may be a semiconductor, or a semimetal whose small pockets that mesh misses.", "The run wasn't on the structure given, but on the one to which it relaxes again in PBEsol without dispersion forces or spin–orbit coupling.", "The remaining notes are on the crystal's structure and ground state.", "The ground state's bands, in r²SCAN+rVV10, touch or overlap only slightly, and that functional can close a real gap."]}, "run_times": {"this_property": ["PBEsol single point, 2 runs (12 atoms): 13 s (96 k-points) and 17 s (24 k-points) on 4 vCPUs.", "PBEsol relaxation, 2 runs (12 atoms, 96 k-points): 10 s (2 steps) and 28 s (9 steps) on 16 vCPUs (Intel Xeon).", "Together these used 12 vCPU-minutes."]}}